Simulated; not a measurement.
{"formula": "AuZn", "space_group": "Pm-3m", "property": "surface energy and work function", "of": {"face": "(1 1 1)", "termination": "half a plane of Zn, with Au at 0.91 Å beneath it as cut"}, "method": {"name": "r²SCAN on a slab", "program": "dft", "known_error": "In our r²SCAN tests, work functions were 0.2 eV too low on average and up to 0.7 (37 faces of 16 crystals), and five elements' mean surface energies within 21% of measurement; compounds' are untested."}, "notes": ["The surface stress is rough: in our test on one face of a metal, it went from 0.8 to 1.9 N/m with the mesh and the thickness.", "The cut leaves half of one plane on each side, and a face that ends in a whole plane can have very different values.", "The cut breaks 35.0 Au–Zn (2.73 Å), 17.5 Au–Au (3.15 Å) and 17.5 Zn–Zn (3.15 Å) bonds per nm², for the two new faces together.", "The slab is bare and stoichiometric. A learned potential (PET-OMat) chose its cut and starting positions, from which r²SCAN relaxed it, with its middle held. A reconstruction may have been missed, and no other thickness was tried.", "The values leave out spin–orbit coupling.", "The remaining notes are on the crystal's structure and ground state.", "A real form can lie above another if it is made at high pressure or temperature. DFT can also misrank two forms, as r²SCAN puts rutile above anatase, and hcp Co above bcc."], "caution": "Some of these results are doubtful; see the notes after them.", "structure": {"cell": {"a": 3.148}, "sites": [["Au", "1a", 0, 0, 0], ["Zn", "1b", 0.5, 0.5, 0.5]], "relaxed_in": "r²SCAN", "starting_structure": "a measured one from the Crystallography Open Database", "slab": {"atoms": 36, "thickness_A": 16.4, "surface_cell": {"a": 4.45, "b": 7.71, "gamma": 90.0}}}, "values": {"surface_energy_J_per_m2": 1.0, "work_function_eV": 4.42, "tensile_surface_stress_averaged_over_directions_N_per_m": 1.9, "outer_atoms_move_out_from_slab_middle_A": {"Zn": -0.34}}, "ground_state": {"method": "r²SCAN", "program": "dft", "energy_above_hull_meV_per_atom": 10, "magnetic_order": "none"}, "notes_on_the_results": {"notes": ["Relaxing moves Zn atoms by up to 1.3 Å, so the values are of a face that has rearranged, and may no longer end as it was cut.", "Another cut of this face gives 0.95 J/m², as the mean of its two sides.", "Another cut of this face gives 0.95 J/m².", "The remaining notes are on the crystal's structure and ground state.", "The crystal lies 10 meV per atom above another structure of this formula, one built by analogy with a form of AuBe, in space group P2_13."]}, "run_times": {"this_property": ["The learned potential PET-OMat, first guess at the structure, which DFT may not use (2 atoms): 10 s on 4 vCPUs (AMD EPYC).", "The learned potential PET-OMat, screening and relaxations of candidate slabs, 3 runs (at most 112 atoms): from 31 s (1 face) to 2.2 min (7 faces) on 16 vCPUs (AMD EPYC), summing to 3.8 min.", "r²SCAN relaxation in a fixed cell, 6 runs (cell with vacuum): from 16 s (14 atoms, 108 k-points, 4 steps) to 76 s (36 atoms, 45 k-points, 8 steps) on 16 vCPUs (AMD EPYC), summing to 3.9 min.", "r²SCAN single point, 6 runs (cell with vacuum): from 17 s (14 atoms, 234 k-points) to 54 s (36 atoms, 104 k-points) on 16 vCPUs (AMD EPYC), summing to 3.4 min.", "r²SCAN single point, 4 runs: from 24 s (4 atoms, 3,402 k-points) to 73 s (4 atoms, 3,744 k-points) on 4 vCPUs (AMD EPYC), summing to 2.6 min.", "Together these used 3.1 vCPU-hours.", "These runs were for 6 cuts of its faces together."]}}